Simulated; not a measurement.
{"property": "core-level binding energies and their shifts (XPS)", "surface": "AlN(10-10), with one NH₂ on each top Al and one H on each top N", "species": "Hacac (acetylacetone (enol)), after a reaction on the surface. It is split into C5H7O2 (with no bond to the surface) and H (bonded to the surface's N). Within the adsorbate 1 O–H bond opened.", "structure_from": "r²SCAN+rVV10 in our DFT code relaxed it, after a search with a learned potential. That search was for the whole adsorbate and met this product on the way, so other products may lie lower, and the barrier to it wasn't calculated. In that functional it lies at -1.22 eV from the clean slab and the free adsorbate.", "series": ["Core levels of the products of the adsorption of Hacac on AlN(10-10), changing how the surface is ended"], "slab": "The slab was cut from the bulk crystal, with 4 bilayers and the same ending on its back. That and the lowest 2 bilayers are held. The best arrangements from annealing with the learned potential PET-MAD-S were at most 0.01 eV lower in DFT. Here its cell has 48 Al, 60 N, 44 H, 5 C and 2 O in all, on 0.93 nm², which makes 1.08 of the added species per nm².", "definition": "A binding energy is the energy that takes one electron out of that atom's core shell, with the other electrons relaxed and the nuclei held, as in the main line of an X-ray photoelectron spectrum (XPS). It counts from the clean face's vacuum level, with the substrate's own lines held where they are on the clean face, as spectra are aligned in practice. A measured spectrum counts from the sample's Fermi level, and so lies several eV lower, so it's the distances between the lines here, the substrate's included, that compare with one. A shift is this line less the other, so that a positive one is a higher binding energy. Its initial-state part is the change in the depth of the shell's Kohn–Sham level without a hole, and its final-state part is the rest, which is negative where the hole is better screened. Satellites, multiplets and vibrations are left out.", "method": "Plane-wave PAW DFT in VASP 6.6.1, in r²SCAN, HSE06 and PBEsol, all on that one structure, with a cutoff of 450 eV, real-space projectors, Gaussian smearing of 0.05 eV, the Γ point, and the Coulomb kernel cut off across the vacuum. The PAW files are Al_GW, N_GW, H, C and O. Each energy is the difference of two self-consistent total energies, with and without the hole (ΔSCF). The hole is spherical and has no spin, and the rest of the core is frozen. The runs have no spin. The electron leaves the slab. Our own classical correction turns the thin slab, with a hole in every cell, into a thick solid with one hole. It treats the hole as a charge in a layered dielectric (after Komsa and Pasquarello, Phys. Rev. Lett. 110, 095505, 2013), whose permittivity is the slab's own answer to a field in r²SCAN. With a hole the bands' fillings are held, with few or no empty bands, so VASP's warnings of too few bands and of their order are expected. The energy is minimised until a step gains under 3 meV, or for at most 16 steps (twice, if those still gain over 30), in PBEsol from the ground state's orbitals, and then in each other functional from the last one's. That aims at the state which grows out of the ground state, though where the hole pulls an empty level down, electrons can drift into it. Charges are Bader's, from critic2, and count the hole's own. They're only a rough guide to a shift, since a hole makes its atom's basin swell, and the border between two atoms of one element moves easily. So a species' gain of Bader electrons overstates what the hole draws from the slab, most of all where its atom is bonded to the surface. A bond here is a distance within about 0.4 Å of the sum of two covalent radii.", "scale": "The calculation gives only differences, so each functional is made to match one measured line of each element, which no shift depends on: O 1s at 539.9 eV in H2O gas (as given by Ozaki et al., 2016); C 1s at 290.84 eV in CH4 gas (as given by Wang and Chong, 2025); N 1s at 405.52 eV in NH3 gas (as given by Jana and Herbert, 2023); Al 2p3/2 at 72.7 eV from the Fermi level in aluminium (as given by Preobrajenski et al., 2021), with HSE06 made to match r²SCAN on AlCl3 gas instead. ", "known_errors": "Our lab check was on OH, water and small molecules on oxides, half of them on TiO₂. r²SCAN missed 14 measured shifts between two lines of one element in one sample by 0.30 eV on average, or 11% of their mean size (HSE06 by 0.31 eV and PBEsol by 0.29 eV), and by 1.1 at most, and had the right sign in 14 of the 14 of 0.2 eV or more. It missed 4 distances between lines of unlike elements by 0.34 eV on average, or 0.16% (HSE06 by 0.26 eV and PBEsol by 0.53 eV), and by 0.5 at most. That met our own marks. It had no case like this one, with such a species on this sort of substrate, so these values' errors may be larger. The scale of Al is set in a metallic crystal, and carries over to other materials less well. On such scales r²SCAN's binding energies of gases were off from measurements by -0.1 to +0.1 eV for Sn, -1.2 to -0.3 eV for Ti, -1.1 to -0.3 eV for Cr, +0.3 to +0.4 eV for Fe and +0.2 to +0.9 eV for Co (at most 0.3%), and no other element was tested. A distance between such a line and another element's has that error too, and shifts between like compounds should be surer. On the molecules by which we chose the PAW files, r²SCAN's shifts differed on average from those of all-electron PySCF, whose whole core relaxes, by 0.03 eV for O (2%; 8 molecules; 0.05 eV in the final-state part alone), 0.05 eV for C (1%; 10 molecules; 0.03 eV in the final-state part alone), 0.04 eV for N (1%; 8 molecules; 0.02 eV in the final-state part alone) and 0.15 eV for Al (6%; 6 molecules; 0.09 eV in the final-state part alone). In tests on a few insulators and semiconductors, a line moved by 0.03 eV on average and 0.16 at most with the holes twice as far apart, at the same coverage (21 holes, in PBEsol); by 0.03 eV on average and 0.10 at most with a thicker slab (9 holes, in PBEsol); by 0.01 eV on average and 0.08 at most with a finer k-mesh (15 holes, in PBEsol); by 0.03 eV on average and 0.13 at most with a cutoff of 600 eV and exact projectors (9 holes, in r²SCAN). Between our thin slabs of one compound, the distance of the substrate's own lines from each other varies by up to about 0.4 eV (0.7 in SrTiO₃). No shift of a surface species from a free molecule was checked against measurements, and such a one also has the error of the face's vacuum level. The lines are for this coverage, and include the field of the species in the other cells. In three PBEsol tests outside metals, a quarter of the coverage moved a line by 0.14 to 0.37 eV, or 14 to 27% of the species' change to the vacuum level. A line also depends on its structure: bonds 0.02 Å shorter moved one molecule's Hf 4f by 0.22 eV.", "substrate": {"about": "Its own lines are of a hole on one atom near the clean slab's middle, which is only 6 Å under its outermost atoms, moved by their initial-state shifts to the mean of that element's atoms there.", "binding_energy_eV": {"Al 2p3/2": {"r²SCAN": 77.44, "HSE06": 77.36, "PBEsol": 77.21}, "N 1s": {"r²SCAN": 400.87, "HSE06": 400.94, "PBEsol": 400.94}}, "electronic_permittivity_in_the_slab's_middle_in_r²SCAN": 4.1, "change_of_the_vacuum_level_from_the_clean_face's_in_r²SCAN_eV": 0.01}, "lines": [{"line": "O 1s", "atom": "O1", "which_is": "O in C5H7O2 (which has no bond to the surface), bonded to C", "atoms_like_it_with_itself": 2, "bond_lengths_ang": {"C": [1.26]}, "hydrogen_bonds": ["accepted from N, 2.26 Å from the H", "accepted from N, 2.17 Å from the H", "accepted from N, 2.08 Å from the H"], "height_over_the_clean_face's_outermost_heavy_atom_ang": 0.8, "binding_energy_eV": {"r²SCAN": 534.92, "HSE06": 534.83, "PBEsol": 534.98}, "shifts": [{"from": "free Hacac's O bonded to C", "eV": {"r²SCAN": -2.29, "HSE06": -2.35, "PBEsol": -2.35}, "initial-state_part_in_r²SCAN_eV": -0.93, "final-state_part_in_r²SCAN_eV": -1.36}], "in_r²SCAN": {"bader_charge_without_and_with_the_hole_e": [-1.24, -0.74], "species'_gain_of_bader_electrons_with_the_hole": 0.11, "range_of_the_like_atoms'_initial-state_shifts_from_this_one_eV": [0.0, 0.06], "correction_for_the_hole's_images_already_included_eV": 4.23}}, {"line": "C 1s", "atom": "C2", "which_is": "C in C5H7O2 (which has no bond to the surface), bonded to O and 2 C", "atoms_like_it_with_itself": 2, "bond_lengths_ang": {"O": [1.27], "C": [1.4, 1.51]}, "height_over_the_clean_face's_outermost_heavy_atom_ang": 2.0, "binding_energy_eV": {"r²SCAN": 290.75, "HSE06": 290.93, "PBEsol": 290.69}, "shifts": [{"from": "free Hacac's C bonded to O and 2 C (the mean of 2 such atoms, at 292.87 eV in r²SCAN)", "eV": {"r²SCAN": -2.11, "HSE06": -2.12, "PBEsol": -2.16}, "initial-state_part_in_r²SCAN_eV": -0.88, "final-state_part_in_r²SCAN_eV": -1.23}], "in_r²SCAN": {"bader_charge_without_and_with_the_hole_e": [0.72, -0.38], "species'_gain_of_bader_electrons_with_the_hole": 0.12, "correction_for_the_hole's_images_already_included_eV": 4.32}}, {"line": "C 1s", "atom": "C3", "which_is": "C in C5H7O2 (which has no bond to the surface), bonded to H and 2 C", "atoms_like_it_with_itself": 1, "bond_lengths_ang": {"H": [1.08], "C": [1.4, 1.42]}, "height_over_the_clean_face's_outermost_heavy_atom_ang": 2.6, "binding_energy_eV": {"r²SCAN": 288.03, "HSE06": 288.02, "PBEsol": 288.1}, "shifts": [{"from": "free Hacac's C bonded to H and 2 C", "eV": {"r²SCAN": -2.11, "HSE06": -2.14, "PBEsol": -2.14}, "initial-state_part_in_r²SCAN_eV": -0.9, "final-state_part_in_r²SCAN_eV": -1.21}], "in_r²SCAN": {"bader_charge_without_and_with_the_hole_e": [0.04, -1.24], "species'_gain_of_bader_electrons_with_the_hole": 0.1, "correction_for_the_hole's_images_already_included_eV": 4.38}}, {"line": "C 1s", "atom": "C4", "which_is": "C in C5H7O2 (which has no bond to the surface), bonded to 3 H and C", "atoms_like_it_with_itself": 2, "bond_lengths_ang": {"H": [1.09, 1.09, 1.09], "C": [1.51]}, "height_over_the_clean_face's_outermost_heavy_atom_ang": 2.8, "binding_energy_eV": {"r²SCAN": 289.29, "HSE06": 289.34, "PBEsol": 289.22}, "shifts": [{"from": "free Hacac's C bonded to 3 H and C (the mean of 2 such atoms, at 291.05 eV in r²SCAN, which lie from 290.88 to 291.21)", "eV": {"r²SCAN": -1.76, "HSE06": -1.75, "PBEsol": -1.82}, "initial-state_part_in_r²SCAN_eV": -0.66, "final-state_part_in_r²SCAN_eV": -1.1}], "in_r²SCAN": {"bader_charge_without_and_with_the_hole_e": [-0.01, -1.12], "species'_gain_of_bader_electrons_with_the_hole": 0.09, "range_of_the_like_atoms'_initial-state_shifts_from_this_one_eV": [0.0, 0.08], "correction_for_the_hole's_images_already_included_eV": 4.43}}, {"line": "N 1s", "atom": "N5", "which_is": "surface N bonded to 3 H and Al", "atoms_like_it_with_itself": 1, "bond_lengths_ang": {"H": [1.02, 1.03, 1.04], "Al": [1.92]}, "hydrogen_bonds": ["donated to N, 1.94 Å from the H", "donated to O, 1.82 Å from the H"], "height_over_the_clean_face's_outermost_heavy_atom_ang": 0.1, "binding_energy_eV": {"r²SCAN": 404.05, "HSE06": 404.1, "PBEsol": 403.88}, "shifts": [{"from": "the substrate's own line", "eV": {"r²SCAN": 3.18, "HSE06": 3.17, "PBEsol": 2.93}, "initial-state_part_in_r²SCAN_eV": 1.87, "final-state_part_in_r²SCAN_eV": 1.31}], "in_r²SCAN": {"bader_charge_without_and_with_the_hole_e": [-1.51, -1.45], "correction_for_the_hole's_images_already_included_eV": 4.0}}], "agreement_of_the_functionals": {"shifts_whose_sign_they_agree_on": 5, "shifts_whose_sign_they_disagree_on": 0, "their_mean_span": "0.09 eV, or 4% of the shifts' mean size"}, "clean_face's_top_atoms'_binding_energies_in_r²SCAN_eV": ["N bonded to 2 H and Al, 0.0 Å deep: 401.86", "N bonded to H and 3 Al, 1.8 Å deep: 401.85", "N bonded to 4 Al, 2.7 Å deep: 400.91"], "structure": {"about": "In Å, with z along the outward normal. The atoms with lines are numbered, and the rest of the species and the slab's nearest atoms follow.", "cell_ang": [[10.556, 0.0, 0.0], [-4.685, 8.773, 0.0], [0.0, 0.0, 28.0]], "atoms": ["O1 0.00 0.00 0.00", "C2 -2.24 -1.56 1.18", "C3 -1.05 -1.14 1.80", "C4 -3.22 -2.39 1.98", "N5 -2.49 1.43 -0.68", "C 1.12 0.08 2.09", "C -0.03 -0.37 1.20", "O -2.58 -1.29 -0.01", "H 2.06 0.01 1.53", "H 1.19 -0.49 3.01", "H 0.97 1.13 2.34", "H -0.91 -1.42 2.84", "H -3.42 -3.31 1.43", "H -2.87 -2.63 2.98", "H -4.17 -1.85 2.06", "H -3.35 1.68 -0.20", "H -2.28 0.46 -0.38", "H -1.69 2.04 -0.39", "Al -2.71 1.69 -2.57", "H -4.43 -0.54 -0.27", "H -1.34 -0.85 -1.60", "H 0.39 2.03 -0.23", "H 1.30 0.62 -1.61", "H -8.47 -1.58 -0.08", "H -4.06 -2.22 -1.61", "H 2.41 3.60 -0.22", "H -0.52 -2.95 -0.06", "H 3.94 4.25 -0.30", "N 3.14 3.94 -0.83", "H -3.84 3.72 -1.71", "N 0.04 2.87 -0.69", "N -1.24 -1.06 -2.61", "N -3.59 3.35 -2.64", "N -5.15 0.02 -0.71", "H -6.88 -1.47 -0.46", "N 1.49 0.42 -2.60", "N -7.78 -1.79 -0.80", "N -1.05 1.90 -3.41", "H -5.79 0.37 -0.02"]}, "run_times": ["the ground state of a slab in VASP, in PBEsol and then r²SCAN and then HSE06, with its answer to a field (159 atoms): 1,185 s on 16 vCPUs (Intel Xeon).", "a core hole of a slab in VASP, in PBEsol and then r²SCAN and then HSE06, 5 runs (159 atoms): 513 to 801 s each on 16 vCPUs (AMD EPYC, Intel Xeon)."]}